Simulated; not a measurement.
{"material": "P4/mmm MnPt(001) on Pm-3m ThRh₃(100)", "family": "joints between two conductors", "design": {"substrate": "ThRh3", "film": "MnPt", "fit": 1}, "method": "One abrupt interface between two stoichiometric slabs in vacuum, at 0 K, with the film strained to the substrate. Indices are on the axes of each space group's standard setting. Each crystal was relaxed beforehand in r²SCAN+rVV10 in VASP. The learned potential PET-MAD ranked its faces and endings, and with D3 chose the arrangement, and but for magnetic metals and some other magnets set the film's thinning and inner displacements and each slab's far face, which DFT holds as they are. r²SCAN+rVV10 in our DFT code (PAW, 480 eV, dipole correction) relaxed up to 6 Å on each side of the interface, and the same atoms of each slab alone, for up to three pairs of endings. The values are those of the pair with the highest work of separation less the cost of its two cuts, which is the potential's less what the bare slabs gain in DFT.", "check_against_measurements": {"summary": "The works were compared with published values for 30 pairs. The 6 pairs of solid elements, whose values rest on estimated surface energies, were 0.27 J/m² off (root mean square), but the 24 of a metal on a carbide, nitride or boride, mostly measured as liquid drops and then raised by 28% (the median by which the solid metals' calculated surface energies exceed their liquids' measured surface tensions), were 1.3 J/m² too high on average, and their differences hardly beat predicting none (1.15 against 1.26 J/m²). The work functions of 41 faces, nearly all of elements, were 0.31 eV off, and 0.11 eV too low on average. Works between other compounds, and the distance, are unchecked. About a fifth of the library was added after this comparison: most of its magnets, ordered alloys and semimetals, every crystal of over 24 atoms, and those with Pr, Nd or a noble gas.", "properties": {"work of separation": {"bar": "missed, with an error in a change of 1.18 J/m², against a bar of 0.45 and 1.44 for predicting no change", "least_change_taken_as_resolved": "1.45 J/m²"}, "contact potential": {"bar": "missed, with an error in a change of 0.41 eV, against a bar of 0.30 and 0.82 for predicting no change", "least_change_taken_as_resolved": "0.45 eV"}}}, "warnings": ["r²SCAN often makes a magnetic metal's moments too large, as it may MnPt's.", "Nothing tests how far the two crystals would react in time, or whether this interface could be grown. Other faces, endings or oxygen contents can give very different values."], "substrate": {"formula": "ThRh3", "space_group": "Pm-3m", "lattice_lengths_A": [4.095, 4.095, 4.095], "face": "(100)", "cells_in_the_ending": 1, "outer_planes_before_relaxing": "Rh₂, ThRh at 2.0 Å", "on_the_relaxed_bare_face": "each element's outermost atom lies at a depth of 0.0 Å for Rh and 1.9 Å for Th", "bare_work_function_eV": 4.8}, "film": {"formula": "MnPt", "space_group": "P4/mmm", "lattice_lengths_A": [2.826, 2.826, 3.649], "face": "(001)", "cells_in_the_ending": 1, "outer_planes_before_relaxing": "Mn₂, Pt₂ at 1.8 Å", "on_the_relaxed_bare_face": "each element's outermost atom lies at a depth of 0.0 Å for Mn and 1.7 Å for Pt", "note": "The lattice lengths are the unstrained crystal's, and the bare levels the strained film's.", "bare_work_function_eV": 4.32}, "fit": "1 cell of MnPt(001) on 1 of ThRh₃(100), with [1-10] along [010], in 16.8 Å² and 28 atoms; the film is strained by +2.5% and +2.5% in the plane and −2.7% along its normal", "values": {"work_of_separation_J_per_m2": 5.37, "shortest_distance_across_A": 2.61, "contact_potential_eV": -0.48}, "standard_errors": {}, "definitions": {"work_of_separation_J_per_m2": "The energy to part the interface into two relaxed slabs, with the film still strained.", "shortest_distance_across_A": "The shortest distance between an atom of the substrate and one of the film.", "contact_potential_eV": "The film's work function less the substrate's, on the bare faces that join."}, "search": ["the learned potential PET-MAD, with D3's dispersion, relaxed 32 placings of 4 pairs of endings, and has a work of separation of 8.21 J/m² for this one", "ThRh₃ ends, before relaxing and in one cell of its face, in Rh₂, ThRh at 2.0 Å", "MnPt ends, before relaxing and in one cell of its face, in Mn₂, Pt₂ at 1.8 Å", "the potential has no spin, and was given V in place of Mn", "in the search, magnetic MnPt kept its bulk's structure throughout"], "other_endings": [], "bonding": "shortest distance across 2.61 Å (Mn–Rh, the film's atom first); contacts within 1.17 times their covalent radii and 0.7 Å of both atoms' shortest: Mn–Rh 47.7 per nm² at 2.61 Å", "magnetism": ["bulk MnPt is antiferromagnetic, with 4.0 µB on Mn, which came lowest from 6 collinear starts in VASP's r²SCAN before it was relaxed, by 72 meV for each magnetic atom; longer and non-collinear orders weren't tried, and the real crystal's may differ", "in our DFT code's spheres, which differ from VASP's, its magnetic atoms nearest the interface have 3.9 µB on Mn, against 4.3 µB on Mn at the bare face; inside the slab they have 4.1 µB on Mn", "MnPt's cells are counted as magnetic ones, and its slab's moments needn't cancel", "with spins started as in the bulk, the joined cell has −0.2 µB, and its parts 0.0"], "moments_of_the_structures_atoms_bohr_magnetons": [-0.01, -0.06, -0.1, -0.1, 0.0, -0.04, 0.07, 0.07, -0.02, 0.13, 0.08, 0.08, 0.0, 0.0, 4.06, -4.06, 0.0, 0.0, 4.09, -4.09, -0.0, -0.0, 4.06, -4.09, -0.01, -0.01, 3.9, -3.94], "structure": {"cell_A": [[4.095, 0.0, 0.0], [0.0, 4.095, 0.0], [0.0, 0.0, 38.4]], "symbols": "Th Rh Rh Rh Th Rh Rh Rh Th Rh Rh Rh Pt Pt Mn Mn Pt Pt Mn Mn Pt Pt Mn Mn Pt Pt Mn Mn", "substrate_atoms": 12, "positions_from_the_learned_potential_A": [[0.0, 4.09, 7.05], [2.05, 2.04, 7.23], [0.0, 2.05, 9.09], [2.05, 4.09, 9.09], [4.09, 0.0, 11.14], [2.05, 2.05, 11.16], [0.0, 2.05, 13.2], [2.05, 4.09, 13.2], [0.0, 0.0, 15.16], [2.05, 2.05, 15.28], [4.09, 2.05, 17.45], [2.04, 0.01, 17.45], [4.09, 2.06, 31.35], [2.04, 0.01, 31.35], [4.09, 0.01, 29.58], [2.04, 2.06, 29.58], [4.09, 2.06, 27.8], [2.04, 0.01, 27.8], [4.09, 0.01, 26.03], [2.04, 2.06, 26.03], [4.09, 2.06, 24.25], [2.04, 0.01, 24.25], [4.09, 0.01, 22.48], [2.04, 2.06, 22.48], [4.09, 2.06, 20.7], [2.04, 0.01, 20.7], [4.09, 0.01, 18.93], [2.04, 2.06, 18.93]], "relaxed_positions_A": [[0.0, 4.09, 7.05], [2.05, 2.04, 7.23], [0.0, 2.05, 9.09], [2.05, 4.09, 9.09], [4.09, 0.0, 11.14], [2.05, 2.05, 11.16], [-0.0, 2.05, 13.18], [2.05, 4.1, 13.18], [-0.0, 0.0, 15.22], [2.05, 2.05, 15.22], [4.09, 2.05, 17.3], [2.04, 0.0, 17.3], [4.09, 2.05, 31.37], [2.04, 0.0, 31.37], [4.09, 0.0, 29.6], [2.04, 2.05, 29.6], [4.09, 2.05, 27.82], [2.04, 0.0, 27.82], [4.09, 0.0, 26.05], [2.04, 2.05, 26.05], [4.09, 2.05, 24.27], [2.04, 0.0, 24.27], [4.09, 0.0, 22.48], [2.04, 2.05, 22.48], [4.09, 2.05, 20.71], [2.04, 0.0, 20.71], [4.09, 0.0, 18.91], [2.04, 2.05, 18.91]], "largest_force_eV_per_A": 0.027}, "run_times": ["structure search with the learned potential PET-MAD and D3 (28 atoms): 81 s on 16 vCPUs (Intel Xeon).", "r²SCAN+rVV10 relaxation of a slab in our DFT code, 3 runs (12 to 28 atoms): 34 to 180 s each on 16 vCPUs (AMD EPYC, Intel Xeon).", "r²SCAN+rVV10 single point of a slab in our DFT code, 3 runs (12 to 28 atoms): 19 to 92 s each on 16 vCPUs (AMD EPYC)."]}